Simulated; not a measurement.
{"series": "Interstitials in the middle of the oxide, in a stack of amorphous Al₂O₃ between Mo(110) electrodes, by the element", "what_changes": "the element", "about": "These values are gathered from the members' own records, and the series may have further members that aren't given here. A pair of members is compared in the methods that have both. The methods disagree on it if two put it in opposite orders, each by more than any stated margin, and it's otherwise too close to tell if one is within that margin. Signs are counted likewise. A percentage is null where the mean size is within the margin. Agreement between methods doesn't show that they're right.", "quantities": [{"quantity": "the formation energy at the electrode's Fermi level, with atoms from their elements, in eV", "methods_and_checks": ["Plane-wave PAW DFT, with waves that fade out about a cutoff of 510 eV and end at 561, a shifted 2×2×1 k-mesh and 0.2 eV of Gaussian smearing, extrapolated to none. The meta-GGA r²SCAN relaxed all the atoms, and so did the screened hybrid HSE06 for a defect that was put over 3.5 Å into the oxide. The other values, with the meta-GGA LAK's and the GGA PBEsol's, are single points on r²SCAN's structures. Each functional's last run had a search for lower electronic states, and a free spin unless a note says otherwise. A hybrid gives the oxide the widest gap of these, and is the least suited to the metal. Against 10 measured barriers for electrons, in stacks with stoichiometric interfaces, HSE06 was 1.34 eV off on average (42% of their size), mostly too low. That failed our check, as it did no better between like cases than predicting no change. Against 8 measured barriers for electrons, in stacks with oxidised interfaces, HSE06 was 0.80 eV off on average (25% of their size), mostly too low. That failed our check, as it did no better between like cases than predicting no change. A defect's shift of the barrier had the measured sign in 9 of 9 cases in HSE06, as a median over sites, though 7 of those medians were under 0.1 eV. No formation energy or size of a shift was checked. The cell is neutral, so any charge on the defect comes from the electrodes, whose Fermi level sets it. Every value is for this cell's 8.9 × 10¹³ defects per cm², with no correction to a lone defect. Inside the oxide that density favours smaller charges, lowers a positive defect's levels and raises a negative one's. No value has vibrations or temperature. "], "members": [{"member": "H, 9.0 Å from the electrode's outer plane at interface 2, in the amorphous Al₂O₃", "note": "Its charge state is +1 in HSE06, LAK and r²SCAN. By a continuum model that is good to about a factor of two, with a charge of +1 its periodic copies raise the formation energy by roughly 0.1 eV, against a lone defect's between the same electrodes.", "HSE06": 0.2, "LAK": 0.4, "r²SCAN": 0.38}, {"member": "O, 8.8 Å from the electrode's outer plane at interface 1, in the amorphous Al₂O₃", "note": "Its charge state is −2 in HSE06, LAK and r²SCAN. In r²SCAN Al219 has left its site, 7.5 Å from the electrode's outer plane at interface 2, in the amorphous Al₂O₃, for a place 2.1 Å away and 8.2 Å from the electrode's outer plane at interface 2, in the amorphous Al₂O₃. O161 also moved by over 1.7 Å. So the values are of the defect together with that rearrangement. In HSE06 and r²SCAN the bonding also changed over 5 Å from the defect (7 bonds), which is particular to this model, and the bands' shifts include that dipole. Atoms there moved by up to 1.9 Å, so in another cell the energy could differ by half an eV or more. By a continuum model that is good to about a factor of two, with a charge of −2 its periodic copies raise the formation energy by roughly 0.5 eV, against a lone defect's between the same electrodes.", "HSE06": -3.86, "LAK": -3.98, "r²SCAN": -4.17}], "agreement": {"margin": 0.05, "all methods": {"on_each_member's_sign": {"agree": 2, "disagree": 0}, "on_each_pair's_order": {"agree": 1, "disagree": 0}}, "LAK against HSE06": {"on_each_member's_sign": {"agree": 2, "disagree": 0}, "on_each_pair's_order": {"agree": 1, "disagree": 0}, "mean_difference": 0.04, "mean_absolute_difference_as_percent_of_the_mean_size": 7.9, "mean_absolute_difference_in_changes_between_members_as_percent_of_their_mean_size": 7.9}, "r²SCAN against HSE06": {"on_each_member's_sign": {"agree": 2, "disagree": 0}, "on_each_pair's_order": {"agree": 1, "disagree": 0}, "mean_difference": -0.065, "mean_absolute_difference_as_percent_of_the_mean_size": 12.1, "mean_absolute_difference_in_changes_between_members_as_percent_of_their_mean_size": 12.1}}}]}